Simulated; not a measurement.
{"formula": "Na2Zn2Si2O7", "space_group": "Ama2", "property": "band gap", "method": {"name": "HSE06, without phonons or spin–orbit coupling, but for the values that name the coupling", "program": "dft"}, "notes": ["HSE06's band edges were sought on its k-mesh, at points where the ground state's bands lie at or near their edges, and where its own levels pointed to a narrower gap. So a place that symmetry doesn't fix is usually taken from those bands, and is only rough.", "Coordinates of k are in the reciprocal axes of the conventional cell."], "values": {"band_gap_eV": 5.31, "gap_type": "indirect", "valence_top_at": "near k = (0, 0.01, 0.64)", "conduction_bottom_at": "Γ", "least_direct_gap_eV": 5.6, "least_direct_gap_at": "Γ", "band_gap_with_spin_orbit_eV": 5.31}, "structure": {"cell": {"a": 13.634, "b": 9.2, "c": 5.089}, "sites": [["Na", "4a", 0, 0, 0], ["Na", "4b", 0.25, 0.0361, 0.0139], ["Zn", "8c", 0.0801, 0.2141, 0.5474], ["Si", "8c", 0.1403, 0.3787, 0.0407], ["O", "4b", 0.25, 0.312, 0.1173], ["O", "8c", 0.0625, 0.2636, 0.1735], ["O", "8c", 0.1271, 0.3875, 0.7266], ["O", "8c", 0.1285, 0.036, 0.6785]], "relaxed_in": "r²SCAN", "starting_structure": "a calculated one from the Materials Project"}, "ground_state": {"method": "r²SCAN", "program": "dft", "energy_above_hull_meV_per_atom": 0, "band_gap_eV": 4.06, "magnetic_order": "none"}, "notes_on_the_results": {"notes": ["Spin–orbit coupling doesn't change the gap in r²SCAN on this structure, and so is taken not to change HSE06's."], "on_the_method": {"known_error": "In our tests on crystals other than halides to which it gave 4 to 6 eV, HSE06 missed 14 measured band gaps by 0.4 eV on average, nearly always too narrow, and 28 edges of absorption by as much, either way."}}, "run_times": {"this_property": ["HSE06 single point with band energies (26 atoms, 24 k-points, bands at 4 k-points): 50 s on 16 vCPUs (AMD EPYC).", "r²SCAN+SOC single point with band energies (26 atoms, 30 k-points, with a search for the band edges over many further k-points): 90 s on 16 vCPUs (AMD EPYC).", "Together these used 37 vCPU-minutes.", "Of these, the runs added for a study of the band edges with spin–orbit coupling (methods run: r²SCAN+SOC) used 24 vCPU-minutes.", "A calculation may also rest on runs that weren't added for it."]}}